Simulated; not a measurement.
{"formula": "Ba5SrIn6", "space_group": "Immm", "property": "electric field gradients and quadrupole couplings", "method": {"name": "r²SCAN", "program": "dft", "known_error": "These runs use the DFT code's usual PAW data, as the ground state did."}, "notes": ["The gradients are for atoms at rest. Vzz is the tensor's principal value of largest size. A coupling is the size of eQVzz/h, for the isotope's tabulated quadrupole moment Q (Stone, IAEA, INDC(NDS)-0833, 2021). A site's number counts its element's sites in the structure's order.", "Spin–orbit coupling is left out, which can move the gradients at and beside In. In our tests it moved some heavy elements' by next to nothing, and Bi's in Bi₂Se₃ by over half.", "The gradients are those of the magnetic state, whose order, uneven filling of the orbitals or slight distortion can give a site a gradient or an asymmetry that the structure's symmetry forbids. Where it makes a site's atoms differ, the largest is given. An NQR line leaves out the hyperfine field of that order, which would split it."], "caution": "Some of these results are doubtful; see the notes after them.", "values": {"sites": {"Ba1": {"Vzz_1e21_V_per_m2": -4.59, "asymmetry": 0.64, "isotope": "137Ba", "quadrupole_coupling_size_MHz": 26.2, "highest_NQR_line_MHz": 14.0}, "Ba2": {"Vzz_1e21_V_per_m2": 2.81, "asymmetry": 0.44, "isotope": "137Ba", "quadrupole_coupling_size_MHz": 16.0, "highest_NQR_line_MHz": 8.27}, "Ba3": {"Vzz_1e21_V_per_m2": 1.95, "asymmetry": 0.49, "isotope": "137Ba", "quadrupole_coupling_size_MHz": 11.1, "highest_NQR_line_MHz": 5.78}, "Sr": {"Vzz_1e21_V_per_m2": 2.62, "asymmetry": 0.46, "isotope": "87Sr", "quadrupole_coupling_size_MHz": 19.3, "highest_NQR_line_MHz": 3.17}, "In1": {"Vzz_1e21_V_per_m2": -4.86, "asymmetry": 0.15, "Vzz_axis": "along b (towards a neighbouring In)", "isotope": "115In", "quadrupole_coupling_size_MHz": 90.8, "highest_NQR_line_MHz": 15.1}, "In2": {"Vzz_1e21_V_per_m2": -1.65, "asymmetry": 0.75, "Vzz_axis": "towards a neighbouring In", "isotope": "115In", "quadrupole_coupling_size_MHz": 30.7, "highest_NQR_line_MHz": 4.88}}}, "structure": {"cell": {"a": 6.066, "b": 8.309, "c": 18.131}, "sites": [["Ba", "2a", 0, 0, 0], ["Ba", "4i", 0, 0, 0.3204], ["Ba", "4j", 0.5, 0, 0.1579], ["Sr", "2d", 0.5, 0, 0.5], ["In", "4h", 0, 0.2077, 0.5], ["In", "8l", 0, 0.2775, 0.1614]], "relaxed_in": "r²SCAN", "starting_structure": "a calculated one from the Alexandria database"}, "ground_state": {"method": "r²SCAN", "program": "dft", "energy_above_hull_meV_per_atom": 41, "magnetic_order": "antiferromagnetic"}, "notes_on_the_results": {"notes": ["At In2, a coarser mesh of k-points changes the gradient by 9%.", "At Ba1, Ba2, Ba3 and Sr, a coarser mesh of k-points may change the gradient by up to a quarter, or by 0.04 × 10²¹ V/m² where it is small.", "The remaining notes are on the crystal's structure and ground state.", "Only some starts reach its moments, and DFT often gives such a metal moments that the real one lacks, so this one's may not be real."]}, "run_times": {"this_property": ["r²SCAN single point with electric field gradients (12 atoms, 480 k-points, spin-polarised): 3.0 min on 16 vCPUs (Intel Xeon).", "r²SCAN single point with electric field gradients on a coarser k-mesh as a check (12 atoms, 192 k-points, spin-polarised): 7.2 min on 4 vCPUs (Intel Xeon).", "Together these used 76 vCPU-minutes."]}}